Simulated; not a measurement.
{"fragment": "Ru(PhEt)(chd)", "formula": "RuC14H18", "abbreviations": {"PhEt": "ethylbenzene, C8H10", "chd": "1,3-cyclohexadiene, C6H8"}, "face": "Ru(0001)", "about": "Part of a network of reactions for the thermal atomic layer deposition of Ru on itself. The slab was cut from the crystal at rev-vdW-DF2's lattice (a = 2.711, c = 4.276 Å), and is 6.4 Å thick, with its lowest 50% of atoms held. In rev-vdW-DF2's tests of this slab with Cl, CO and an adatom, a finer k-mesh than the energies' moved an energy of adsorption by up to 0.01 eV (0.5%), a wider cell (where the site was the same) by 0.01 eV (0.6%), and more held layers by 0.07 eV (3.3%), where the percentages are of those energies' mean size.", "method": "Plane-wave PAW DFT. rev-vdW-DF2 made the structures and vibrations, from starts that learned potentials proposed, and r²SCAN+rVV10, optB88-vdW and RPBE are single points on those structures. optB88-vdW is close kin to rev-vdW-DF2, so their agreement shows little, and RPBE has no dispersion, so it binds large fragments too weakly. A star marks what is adsorbed. Each fragment is alone in its cell on a clean face, where a film that grows is crowded and rough. Energies are electronic, with no zero-point energy unless they say so. The slab is Ru100, with its lowest 50 atoms held, in a cell of 1.59 nm² by 27.5 Å, with a dipole correction. Its k-mesh is 2×2 shifted for structures and 3×3 shifted for energies, which are extrapolated from a Gaussian smearing of 0.2 eV. Each energy had a search for lower electronic states. rev-vdW-DF2's also tested for a magnet, and the other methods have spin only where it found one. Free molecules and solids were relaxed in rev-vdW-DF2 too, in cells and meshes of their own, and each method has one cutoff for them and the slab. Atoms count as bonded within 1.22 times the sum of their covalent radii plus 0.1 Å, and hollows of different stacking aren't told apart. Wavenumbers are with the slab held still, so by the reduced mass the stretch of a bond to one of its atoms is too low, by up to about half where that atom is much the lighter.", "search": "The learned potential PET-MAD relaxed 64 starts, which were made by bringing the free molecule down onto the face, so a form that lies behind a barrier isn't among them. It then tried 32 changes to the lowest. Another learned potential relaxed 96 more starts. DFT relaxed 4 of the proposed structures. Its metal stayed off the slab. ", "known_errors": ["Against 9 binding energies of H, O and small molecules on Ru, Rh and Ir, derived from measurements, the mean absolute error was 0.33 eV (29% of the mean size) in rev-vdW-DF2, 0.49 (43%) in r²SCAN+rVV10, 0.33 (29%) in optB88-vdW and 0.29 (25%) in RPBE. In rev-vdW-DF2, all of them were too strong. RPBE's error is mostly that of NH₃ and two alkanes, which it binds too weakly or not at all. In rev-vdW-DF2, 7 differences between them of over 0.2 eV (0.61 on average) were 25% off, and 100% had the right sign. So rev-vdW-DF2 missed our pass mark (0.2 eV and 25%, with differences under 50% off and 85% right in sign). Trends between faces are barely tested. No measured case had a halogen, a precursor or a large ligand, or was on Mo or a compound.", "In all 26 whole reactions that were checked against tabulated enthalpies (of metal halides, carbonyls and RuO₄), all four methods put the way from the gaseous precursor to the film too far uphill, by a mean 1.6 to 1.9 eV a molecule (47% to 57% of the mean size). Their spread doesn't show this error, and how it's shared among the steps is unknown.", "A random 75 early fragments were searched again, about three times as hard and from another seed. In rev-vdW-DF2 that found a state over 0.1 eV lower (3% of a mean formation energy) in 6 of them, by at most 0.8 eV. The larger ones among them had had about 50 to 65 starts on PET-MAD, where later ones have 112."], "adsorption_energy_eV": {"reaction": "Ru(PhEt)(chd)(g) → Ru(PhEt)(chd)*", "rev-vdW-DF2": -1.94, "r²SCAN+rVV10": -2.39, "optB88-vdW": -1.85, "RPBE": 0.39, "range": "2.78 eV, 169% of their mean size (0.54 eV without RPBE)", "signs": "differ, but only by RPBE's"}, "formation_energy_eV": {"reaction": "Ru(solid) + 14 CH4(g) → Ru(PhEt)(chd)* + 19 H2(g)", "rev-vdW-DF2": 12.9, "r²SCAN+rVV10": 14.28, "optB88-vdW": 12.96, "RPBE": 17.26, "range": "4.36 eV, 30% of their mean size (1.38 eV without RPBE)", "signs": "agree"}, "desorption": {"about": "Whole, by detailed balance with an ideal gas, assuming that every collision sticks with no barrier, on 15 sites a nm². It may react sooner. The adsorbate's atoms vibrate harmonically on a rigid slab, with imaginary modes and those under 50 cm⁻¹ raised to that, which understates the entropy of what is loosely bound.", "°C": [200, 300, 400], "rev-vdW-DF2_zero_point_change_on_adsorbing_eV": -0.11, "free_energy_of_adsorption_at_10_Pa_eV": {"rev-vdW-DF2": [-0.6, -0.31, -0.03], "r²SCAN+rVV10": [-1.05, -0.76, -0.48], "optB88-vdW": [-0.51, -0.22, 0.07]}, "log10_rate_constant_per_s": {"rev-vdW-DF2": [-2.7, 0.9, 3.4], "r²SCAN+rVV10": [-7.5, -3.1, 0.0], "optB88-vdW": [-1.7, 1.7, 4.1], "range": [5.8, 4.8, 4.1]}, "unbound_at_this_structure_or_too_weakly_bound_for_a_rate_in": ["RPBE"]}, "in_rev-vdW-DF2": {"bonded": "C to 1 Ru (×4)", "bonds_to_the_slab_Å": {"C10–Ru(s)": [2.27], "C14–Ru(s)": [2.2], "C16–Ru(s)": [2.52], "C18–Ru(s)": [2.28]}, "own_bonds_Å": {"C2–C6": 1.52, "Ru1–C9": 2.13, "C6–C9": 1.5, "Ru1–C10": 2.33, "C9–C10": 1.46, "Ru1–C12": 2.3, "C10–C12": 1.46, "Ru1–C14": 2.26, "C12–C14": 1.46, "Ru1–C16": 2.31, "C14–C16": 1.46, "Ru1–C18": 2.33, "C9–C18": 1.47, "C16–C18": 1.46, "Ru1–C20": 2.13, "Ru1–C22": 2.13, "C20–C22": 1.43, "Ru1–C24": 2.14, "C22–C24": 1.44, "C24–C26": 1.52, "C26–C29": 1.54, "Ru1–C32": 2.14, "C20–C32": 1.44, "C29–C32": 1.52}, "bader_charge_e": -0.07, "bader_charges_e": {"Ru1": 0.66, "C2": 0.02, "C6": 0.04, "C9": -0.07, "C10": -0.17, "C12": -0.17, "C14": -0.2, "C16": -0.17, "C18": -0.16, "C20": -0.1, "C22": -0.1, "C24": -0.11, "C26": 0.06, "C29": 0.06, "C32": -0.11}, "work_function_eV": {"clean": 5.29, "with_it": 4.01}, "d_band_centre_of_the_bonded_atoms_when_clean_eV": -1.46, "largest_move_of_a_slab_atom_Å": 0.08, "wavenumbers_cm-1": "32 39 56 62 68 80 99 116 128 150 170 185 210 231 252 273 300 370 391 401 406 436 444 477 503 514 536 553 568 612 690 718 722 781 796 802 818 829 848 859 865 869 881 892 918 936 945 965 985 994 1005 1028 1043 1050 1068 1083 1094 1123 1138 1164 1192 1221 1229 1241 1268 1284 1298 1311 1323 1340 1352 1359 1382 1385 1395 1410 1415 1433 1438 1439 1450 2488 2897 2908 2910 2944 2951 2965 2974 2985 2995 3018 3025 3030 3047 3061 3062 3076 3079", "poses_and_their_eV_above_it_on_the_structures_mesh": [["C to 1 Ru (×4)", 0.0], ["H to 1 Ru; C to 1 Ru (×3)", 0.09], ["C to 1 Ru (×3)", 0.1], ["C to 1 Ru (×6)", 0.35]], "structure_Å": "Ru1 0.00 0.00 4.05; C2 3.84 0.61 3.55; H3 4.72 1.23 3.78; H4 3.53 0.09 4.47; H5 4.17 -0.15 2.82; C6 2.72 1.46 2.99; H7 2.49 2.32 3.65; H8 3.11 1.98 2.06; C9 1.43 0.76 2.67; C10 1.41 -0.66 2.32; H11 2.25 -1.29 2.63; C12 0.11 -1.32 2.17; H13 0.06 -2.40 2.33; C14 -1.14 -0.56 2.18; H15 -2.08 -1.05 2.45; C16 -1.04 0.90 2.20; H17 -1.95 1.48 2.39; C18 0.25 1.57 2.35; H19 0.25 2.61 2.67; C20 0.91 -0.35 5.95; H21 1.99 -0.43 6.07; C22 0.25 0.92 5.96; H23 0.80 1.85 6.08; C24 -1.15 0.86 5.64; H25 -1.66 1.81 5.45; C26 -2.02 -0.23 6.25; H27 -2.99 -0.26 5.73; H28 -2.25 0.04 7.30; C29 -1.33 -1.60 6.18; H30 -1.28 -2.08 7.17; H31 -1.90 -2.29 5.54; C32 0.08 -1.47 5.61; H33 0.59 -2.41 5.39; Ru(s) 1.46 -0.72 0.05; Ru(s) -1.30 -0.71 -0.01; Ru(s) 0.07 1.68 0.08"}, "run_times": ["a search for a fragment's poses with the learned potential PET-MAD (133 atoms): 677 s on 16 vCPUs (AMD EPYC).", "relaxations with a learned potential, and not DFT (133 atoms): 21 s on one shared H100.", "rev-vdW-DF2 relaxation of a slab, 5 runs (100 to 133 atoms): 82 to 1,363 s each on 16 vCPUs (AMD EPYC).", "rev-vdW-DF2 single point on a slab, with a search for lower electronic states, 3 runs (100 to 133 atoms): 43 to 1,062 s each on 16 vCPUs (AMD EPYC).", "r²SCAN+rVV10 single point on a slab, with a search for lower electronic states, 2 runs (100 to 133 atoms): 330 to 415 s each on 16 vCPUs (AMD EPYC).", "optB88-vdW single point on a slab, with a search for lower electronic states, 2 runs (100 to 133 atoms): 94 to 153 s each on 16 vCPUs (AMD EPYC).", "RPBE single point on a slab, with a search for lower electronic states, 2 runs (100 to 133 atoms): 73 to 96 s each on 16 vCPUs (AMD EPYC).", "a run of the DFT code that needed more memory (133 atoms): 976 s on 16 vCPUs (AMD EPYC).", "rev-vdW-DF2 single point on a slab, with a search for lower electronic states (133 atoms): 406 s on 32 vCPUs (AMD EPYC).", "rev-vdW-DF2 force constants of an adsorbate by finite differences in the DFT code, 6 runs (133 atoms): 1,063 to 1,803 s each on 16 vCPUs (AMD EPYC)."]}